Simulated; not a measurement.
{"material": "Lu₃Si₅ on ZnS(110)", "family": "semiconductors under one contact", "design": {"semiconductor": "ZnS", "face": "(110)", "contact": "Lu3Si5"}, "name": "Lu₃Si₅ on ZnS(110)", "semiconductor": "ZnS", "semiconductor_face": "(110)", "contact": "Lu3Si5", "contact_structure": "AlB₂ type with ordered vacancies", "contact_space_group": "P-62m", "spin": "none, so any magnetic order is left out", "terminating_element": null, "segregated_element": null, "method": "Periodic cells of alternating semiconductor and contact, each with two interfaces and its own orientation of the contact, which takes the strain. The learned potential PET-MAD chose each cell's endings and arrangement. Our DFT code then relaxed all but the semiconductor's middle in r²SCAN (PAW, 480 eV). A barrier joins r²SCAN's Fermi level to the bulk's HSE06 band edges through the electrostatic potential in that middle, with spin–orbit coupling in the valence edge. It and the interface energy are means of the cell's two interfaces. The interface energy is against the bulk semiconductor and the strained contact, whose strain energy is the learned potential's, at the chemical potentials given, which are in the middle of any range that is left free, and against the pure element for any added atoms. That with no reservoir has each cell at the potentials that favour it least, of those that the two crystals allow. A relaxation has settled once its forces are under 0.12 eV/Å and the next step promises under 0.03 eV, or once they are under 0.35 eV/Å and two steps have gained under 0.03 eV.", "check_against_measurements": {"summary": "The calculated electron barriers were compared with 84 published values, for cleanly laid metals and a few silicides on 16 semiconductors, and their difference between two semiconductors under one contact was 0.42 eV off (root mean square), or 0.38 eV without two partly finished cases. Diamond, SiC, GaN and ZnO were then set aside, as their barriers had been 0.6 to 1.2 eV off in separate checks of changing the contact, and on the other eleven it was 0.30 eV off, against 0.58 eV for predicting none, with barriers that were 0.16 eV too low on average, and nearly 0.4 eV on ZnS, ZnTe and CdTe. The difference between two contacts on one III–V crystal was worse than predicting none, and so was that between two nitrides or other such compounds on Si or Ge. On Ge, counting a later comparison, six of the seven contacts that were calculated under 0.35 eV measure 0.49 to 0.60. The ordered alloys, InAs, GaSb, AlSb, AlP, BP, BAs, BeTe, CdSe, the polar faces of CdS, compound contacts on any of these but Si and Ge, hole barriers, interface energies and the effect of changing the face are unchecked.", "properties": {"electron barrier": {"bar": "missed, with an error in a change of 0.42 eV, against a bar of 0.40 and 1.50 for predicting no change, once two partly finished cases are counted", "least_change_taken_as_resolved": "0.45 eV"}}, "failed": {"a barrier's change between two contacts on one III–V crystal": "an error in a change of 0.22 eV, against a bar of 0.40 and 0.17 for predicting no change", "a barrier's change between two nitrides or other such compounds on Si or Ge": "an error in a change of 0.36 eV, against a bar of 0.40 and 0.26 for predicting no change"}}, "known_limit": "Where our DFT code holds a lanthanide's 4f shell in the core, it uses pslibrary's PAW files with an added f projector. That projector was set by agreement with VASP, so a repeat in VASP isn't wholly independent.", "notes": ["the 4f electrons of Lu are held in the core, as for a trivalent atom", "every interface is clean and at 0 K; the search lets the outer 3 to 4 Å of each crystal mix, which for a reactive metal can take up most or all of the contact, as that may be only 11 Å thick", "the search is short and can miss the lowest arrangement, and the barriers have no image lowering or band bending", "the k-mesh is shifted to leave out the zone's centre, so states at a band's very edge aren't sampled; a negative barrier means that the Fermi level lies in the band, and its size is rough", "VASP supplied the band edges' small steps from the k-mesh to the true extrema, and the spin–orbit shift"], "caution": "Some of these results are doubtful; see the notes after them.", "electron_barrier_eV": 1.25, "hole_barrier_eV": 2.11, "hse06_band_gap_eV": 3.36, "interface_energy_J_per_m2": -0.41, "interface_energy_with_no_reservoir_J_per_m2": 0.52, "values_are": "means over the cells", "cells_without_a_result": 0, "barrier_standard_error_eV": 0.45, "barrier_standard_error_is": "from the difference between a cell's two interfaces", "chemical_potentials_against_the_elements_eV": {"Zn": -0.98, "S": -0.98, "Lu": -0.87, "Si": -0.52}, "cells": [{"contact_face": "(11-20)", "contact_strains_percent": [-3.5, -6.2], "area_angstrom2": 82.1, "formula": "Lu30S52Si41Zn47", "electron_barrier_eV": 1.25, "hole_barrier_eV": 2.11, "interface_energy_J_per_m2": -0.41, "rough_electron_barriers_at_the_semiconductors_upper_and_lower_faces_from_the_field_in_its_middle_eV": [1.69, 0.8], "k_mesh": [4, 4, 1], "largest_force_eV_per_angstrom": 0.103, "relaxation_settled": true, "thickest_mixed_layer_angstrom": 2.8, "contact_atoms": 71, "contact_atoms_over_3.6_angstrom_from_the_semiconductors": 44, "structure_from_the_learned_potential": {"lattice_angstrom": [[7.62, 0.0, 0.0], [0.0, 10.776, 0.0], [1.844, -1.253, 39.579]], "species": ["Si", "Si", "Si", "Si", "Si", "Si", "Si", "Si", "Lu", "Lu", "Lu", "Lu", "Lu", "Lu", "Si", "S", "S", "S", "S", "S", "Zn", "Zn", "S", "S", "Zn", "Zn", "Zn", "Zn", "S", "Zn", "Zn", "S", "S", "S", "S", "S", "S", "S", "Zn", "Zn", "Zn", "Zn", "S", "S", "S", "S", "Zn", "Zn", "Zn", "Zn", "S", "S", "S", "S", "Zn", "Zn", "Zn", "Zn", "S", "S", "S", "S", "Zn", "Zn", "Zn", "Zn", "S", "S", "S", "S", "Zn", "Zn", "Zn", "Zn", "S", "S", "S", "S", "Zn", "Zn", "Zn", "Zn", "S", "S", "S", "S", "Zn", "Zn", "Zn", "Zn", "S", "S", "S", "Zn", "Zn", "S", "Zn", "Zn", "Zn", "Zn", "S", "Zn", "S", "S", "S", "Zn", "S", "S", "S", "S", "Zn", "Zn", "S", "Lu", "Lu", "Lu", "Lu", "Lu", "Lu", "Si", "Si", "Si", "Zn", "Si", "Si", "Si", "Si", "Si", "Si", "Si", "Lu", "Lu", "Lu", "Lu", "Lu", "Lu", "Si", "Si", "Si", "Si", "Si", "Si", "Si", "Si", "Si", "Si", "Lu", "Lu", "Lu", "Lu", "Lu", "Lu", "Si", "Si", "Si", "Si", "Si", "Si", "Si", "Si", "Si", "Si", "Lu", "Lu", "Lu", "Lu", "Lu", "Lu", "Si", "Si"], "cartesian_positions_angstrom": [[0.003, 4.735, -14.388], [0.002, 1.541, -14.364], [3.814, 1.807, -14.276], [3.811, 4.498, -14.077], [0.002, 9.02, -14.282], [3.813, 10.426, -13.478], [7.619, 6.855, -13.395], [3.808, 6.801, -13.369], [1.918, 8.56, -12.285], [5.705, 8.56, -12.286], [1.818, 5.133, -12.211], [5.805, 5.134, -12.214], [5.777, 1.47, -12.124], [1.844, 1.472, -12.125], [3.81, 3.415, -11.76], [0.001, 3.478, -11.277], [3.811, 10.018, -11.132], [7.621, 10.247, -11.44], [5.724, 6.742, -9.916], [1.896, 6.743, -9.916], [3.812, 5.174, -9.846], [7.62, 5.359, -9.527], [5.702, 1.445, -9.37], [1.924, 1.445, -9.371], [3.813, 0.241, -8.993], [0.003, 0.178, -9.195], [1.9, 7.971, -7.747], [5.723, 7.972, -7.747], [3.811, 4.188, -7.689], [5.701, 2.844, -7.554], [1.922, 2.844, -7.555], [7.621, 4.152, -7.588], [3.812, 9.284, -7.548], [7.622, 9.313, -7.617], [5.711, 6.749, -5.754], [5.715, 1.359, -5.74], [1.91, 6.749, -5.753], [1.908, 1.359, -5.741], [0.002, -0.019, -5.714], [0.001, 5.439, -5.654], [3.812, -0.008, -5.681], [3.811, 5.411, -5.7], [0.0, 9.429, -3.81], [0.0, 4.041, -3.81], [3.81, 9.429, -3.81], [3.81, 4.041, -3.81], [1.905, 2.694, -3.81], [1.905, 8.082, -3.81], [5.715, 2.694, -3.81], [5.715, 8.082, -3.81], [1.905, 1.347, -1.905], [1.905, 6.735, -1.905], [5.715, 1.347, -1.905], [5.715, 6.735, -1.905], [3.81, 5.388, -1.905], [3.81, 0.0, -1.905], [7.62, 5.388, -1.905], [7.62, 0.0, -1.905], [3.81, 4.041, 0.0], [3.81, 9.429, 0.0], [0.0, 4.041, 0.0], [0.0, 9.429, 0.0], [5.715, 8.082, 0.0], [5.715, 2.694, 0.0], [1.905, 8.082, 0.0], [1.905, 2.694, 0.0], [5.715, 6.735, 1.905], [5.715, 1.347, 1.905], [1.905, 6.735, 1.905], [1.905, 1.347, 1.905], [0.0, 0.0, 1.905], [0.0, 5.388, 1.905], [3.81, 0.0, 1.905], [3.81, 5.388, 1.905], [0.0, 9.429, 3.81], [0.0, 4.041, 3.81], [3.81, 9.429, 3.81], [3.81, 4.041, 3.81], [1.905, 2.694, 3.81], [1.905, 8.082, 3.81], [5.715, 2.694, 3.81], [5.715, 8.082, 3.81], [1.907, 1.394, 5.736], [1.918, 6.683, 5.686], [5.715, 1.4, 5.742], [5.7, 6.678, 5.679], [3.808, 5.309, 5.777], [3.813, 0.054, 5.695], [0.001, 5.347, 5.748], [-0.001, 0.063, 5.68], [7.616, 9.396, 7.477], [3.81, 9.497, 7.585], [0.004, 4.006, 7.699], [5.678, 8.146, 7.469], [1.939, 8.147, 7.482], [3.807, 3.995, 7.761], [1.896, 2.63, 7.739], [5.723, 2.638, 7.748], [0.03, 5.625, 9.336], [3.808, 5.62, 9.435], [5.732, 6.902, 9.388], [7.61, 10.5, 9.474], [1.918, 6.939, 9.42], [1.821, 1.141, 9.559], [5.781, 1.15, 9.574], [3.806, 10.636, 9.643], [0.009, 9.243, 11.517], [3.844, 9.222, 11.574], [0.049, 5.408, 11.697], [3.808, 5.571, 11.821], [1.299, 1.886, 11.775], [6.232, 1.885, 11.808], [3.76, 2.102, 12.029], [5.782, 7.322, 12.069], [1.887, 7.397, 12.16], [3.776, 10.823, 13.676], [3.798, 3.939, 13.833], [7.591, 10.407, 13.864], [7.562, 4.119, 13.878], [1.744, 1.94, 14.574], [5.796, 1.9, 14.592], [0.006, 7.362, 14.854], [5.264, 8.473, 14.909], [5.572, 5.942, 14.964], [2.204, 8.776, 14.932], [2.039, 5.945, 14.935], [5.663, 10.763, 15.954], [1.85, 10.874, 16.006], [1.826, 3.823, 16.021], [5.693, 3.819, 16.017], [7.569, 1.95, 17.01], [3.764, 1.965, 16.945], [7.517, 5.545, 17.218], [3.81, 5.478, 17.234], [7.547, 9.198, 17.258], [3.768, 9.304, 17.354], [1.901, 7.368, 16.928], [5.637, 7.398, 18.074], [1.846, 0.444, 18.441], [5.664, 0.542, 18.457], [1.85, 3.5, 18.434], [5.663, 3.394, 18.468], [1.847, 5.818, 19.181], [5.659, 5.555, 19.472], [1.832, 8.914, 19.231], [5.665, 9.2, 19.515], [7.559, 7.363, 20.566], [3.755, 7.369, 20.552], [7.562, 10.9, 20.562], [3.753, 10.9, 20.564], [7.562, 3.861, 20.548], [3.753, 3.858, 20.544], [1.847, 1.984, 21.234], [5.656, 2.0, 21.226], [1.851, 5.592, 21.585], [5.654, 5.906, 21.92], [1.849, 9.163, 21.616], [5.656, 8.837, 21.923], [1.844, 0.277, 22.876], [5.656, 0.226, 22.792], [1.846, 3.704, 22.836], [5.653, 3.763, 22.804], [7.538, 1.991, 23.853], [3.773, 1.988, 23.853], [7.583, 5.486, 23.995], [3.726, 5.488, 23.996], [7.551, 9.26, 23.987], [3.76, 9.26, 23.986], [1.844, 7.366, 22.994], [5.656, 7.322, 24.65]]}, "structure_relaxed_in_r2scan": {"lattice_angstrom": [[7.62, 0.0, 0.0], [0.0, 10.776, 0.0], [1.841, -1.364, 39.664]], "species": ["Si", "Si", "Si", "Si", "Si", "Si", "Si", "Si", "Lu", "Lu", "Lu", "Lu", "Lu", "Lu", "Si", "S", "S", "S", "S", "S", "Zn", "Zn", "S", "S", "Zn", "Zn", "Zn", "Zn", "S", "Zn", "Zn", "S", "S", "S", "S", "S", "S", "S", "Zn", "Zn", "Zn", "Zn", "S", "S", "S", "S", "Zn", "Zn", "Zn", "Zn", "S", "S", "S", "S", "Zn", "Zn", "Zn", "Zn", "S", "S", "S", "S", "Zn", "Zn", "Zn", "Zn", "S", "S", "S", "S", "Zn", "Zn", "Zn", "Zn", "S", "S", "S", "S", "Zn", "Zn", "Zn", "Zn", "S", "S", "S", "S", "Zn", "Zn", "Zn", "Zn", "S", "S", "S", "Zn", "Zn", "S", "Zn", "Zn", "Zn", "Zn", "S", "Zn", "S", "S", "S", "Zn", "S", "S", "S", "S", "Zn", "Zn", "S", "Lu", "Lu", "Lu", "Lu", "Lu", "Lu", "Si", "Si", "Si", "Zn", "Si", "Si", "Si", "Si", "Si", "Si", "Si", "Lu", "Lu", "Lu", "Lu", "Lu", "Lu", "Si", "Si", "Si", "Si", "Si", "Si", "Si", "Si", "Si", "Si", "Lu", "Lu", "Lu", "Lu", "Lu", "Lu", "Si", "Si", "Si", "Si", "Si", "Si", "Si", "Si", "Si", "Si", "Lu", "Lu", "Lu", "Lu", "Lu", "Lu", "Si", "Si"], "cartesian_positions_angstrom": [[0.006, 4.836, -14.454], [0.002, 1.578, -14.38], [3.812, 1.852, -14.38], [3.815, 4.389, -13.983], [0.001, 9.011, -14.38], [3.81, 10.486, -13.521], [7.622, 6.897, -13.383], [3.815, 6.785, -13.448], [1.942, 8.641, -12.376], [5.68, 8.642, -12.381], [1.823, 5.196, -12.186], [5.806, 5.197, -12.181], [5.766, 1.487, -12.132], [1.86, 1.488, -12.133], [3.813, 3.431, -11.644], [0.005, 3.5, -11.338], [3.814, 10.027, -11.149], [7.624, 10.257, -11.474], [5.732, 6.712, -9.86], [1.896, 6.713, -9.862], [3.813, 5.159, -9.809], [7.625, 5.324, -9.521], [5.724, 1.422, -9.35], [1.902, 1.424, -9.35], [3.813, 0.238, -9.021], [0.004, 0.139, -9.222], [1.905, 7.963, -7.75], [5.72, 7.962, -7.751], [3.813, 4.165, -7.655], [5.7, 2.822, -7.551], [1.925, 2.822, -7.55], [7.623, 4.127, -7.57], [3.813, 9.285, -7.548], [7.622, 9.298, -7.612], [5.715, 6.746, -5.744], [5.717, 1.345, -5.722], [1.908, 6.746, -5.744], [1.906, 1.345, -5.722], [0.002, -0.028, -5.724], [0.002, 5.437, -5.657], [3.812, -0.014, -5.689], [3.812, 5.413, -5.697], [0.0, 9.429, -3.81], [0.0, 4.041, -3.81], [3.81, 9.429, -3.81], [3.81, 4.041, -3.81], [1.905, 2.694, -3.81], [1.905, 8.082, -3.81], [5.715, 2.694, -3.81], [5.715, 8.082, -3.81], [1.905, 1.347, -1.905], [1.905, 6.735, -1.905], [5.715, 1.347, -1.905], [5.715, 6.735, -1.905], [3.81, 5.388, -1.905], [3.81, 0.0, -1.905], [7.62, 5.388, -1.905], [7.62, 0.0, -1.905], [3.81, 4.041, 0.0], [3.81, 9.429, 0.0], [0.0, 4.041, 0.0], [0.0, 9.429, 0.0], [5.715, 8.082, 0.0], [5.715, 2.694, 0.0], [1.905, 8.082, 0.0], [1.905, 2.694, 0.0], [5.715, 6.735, 1.905], [5.715, 1.347, 1.905], [1.905, 6.735, 1.905], [1.905, 1.347, 1.905], [0.0, 0.0, 1.905], [0.0, 5.388, 1.905], [3.81, 0.0, 1.905], [3.81, 5.388, 1.905], [0.0, 9.429, 3.81], [0.0, 4.041, 3.81], [3.81, 9.429, 3.81], [3.81, 4.041, 3.81], [1.905, 2.694, 3.81], [1.905, 8.082, 3.81], [5.715, 2.694, 3.81], [5.715, 8.082, 3.81], [1.907, 1.396, 5.729], [1.919, 6.681, 5.677], [5.713, 1.397, 5.73], [5.698, 6.678, 5.67], [3.808, 5.31, 5.783], [3.81, 0.058, 5.692], [-0.0, 5.351, 5.751], [-0.0, 0.071, 5.678], [7.618, 9.392, 7.458], [3.808, 9.499, 7.567], [0.001, 4.004, 7.686], [5.674, 8.153, 7.462], [1.942, 8.15, 7.477], [3.807, 3.997, 7.759], [1.896, 2.634, 7.74], [5.72, 2.639, 7.739], [0.019, 5.624, 9.326], [3.809, 5.616, 9.452], [5.724, 6.902, 9.36], [7.612, 10.509, 9.454], [1.912, 6.925, 9.392], [1.82, 1.15, 9.541], [5.776, 1.144, 9.534], [3.796, 10.64, 9.649], [0.007, 9.259, 11.491], [3.82, 9.223, 11.54], [0.023, 5.425, 11.685], [3.809, 5.592, 11.839], [1.294, 1.928, 11.758], [6.278, 1.954, 11.732], [3.782, 2.105, 12.032], [5.768, 7.362, 12.042], [1.874, 7.396, 12.115], [3.782, 10.82, 13.676], [3.788, 3.923, 13.839], [7.575, 10.407, 13.846], [7.548, 4.069, 13.826], [1.762, 1.932, 14.55], [5.748, 1.908, 14.642], [0.005, 7.386, 14.799], [5.336, 8.547, 14.876], [5.593, 5.955, 14.963], [2.223, 8.777, 14.921], [2.013, 5.912, 14.929], [5.66, 10.782, 16.007], [1.857, 10.866, 16.022], [1.827, 3.82, 16.038], [5.694, 3.825, 16.028], [7.573, 1.938, 16.952], [3.768, 1.966, 16.928], [7.515, 5.545, 17.215], [3.813, 5.447, 17.257], [7.546, 9.211, 17.273], [3.775, 9.315, 17.354], [1.918, 7.365, 16.911], [5.635, 7.391, 18.126], [1.842, 0.434, 18.434], [5.677, 0.559, 18.468], [1.838, 3.532, 18.421], [5.68, 3.401, 18.457], [1.834, 5.823, 19.189], [5.659, 5.536, 19.487], [1.828, 8.938, 19.238], [5.664, 9.222, 19.521], [7.56, 7.372, 20.576], [3.752, 7.373, 20.55], [7.564, 10.894, 20.616], [3.752, 10.899, 20.602], [7.567, 3.857, 20.59], [3.75, 3.848, 20.57], [1.849, 1.966, 21.328], [5.654, 2.008, 21.347], [1.857, 5.572, 21.588], [5.655, 5.856, 21.878], [1.854, 9.178, 21.616], [5.654, 8.87, 21.906], [1.844, 0.25, 22.932], [5.656, 0.222, 22.845], [1.843, 3.698, 22.854], [5.653, 3.78, 22.885], [7.536, 1.983, 23.855], [3.774, 1.983, 23.851], [7.627, 5.499, 24.005], [3.683, 5.495, 23.999], [7.545, 9.206, 24.012], [3.762, 9.205, 24.012], [1.838, 7.365, 22.962], [5.654, 7.255, 24.728]]}}], "notes_on_the_results": {"notes": ["in cell 1 the two interfaces together are rich in the semiconductor's anions, as the search could choose among a face's endings and add atoms; a real contact with fewer to draw on could have another barrier", "in its cell the two crystals have mixed, so the interface isn't abrupt: the barrier there is that of the mixed layer found, and not of the contact's own crystal and face, and the interface energy includes the heat of that reaction, as far as this thin cell and short search let it go", "the search could add or remove atoms at the chemical potentials given, as if from a reservoir, and the interface energy includes what that gained; had the two crystals been their only source, with pure elements left over, the same cells would give 0.52 J/m², or less if those elements reacted in turn", "the calculated gap is 0.2 to 0.4 eV narrower than the measured one"]}, "run_times": ["structure search with the learned potential PET-MAD (170 atoms): 765 s on 16 vCPUs (AMD EPYC).", "r²SCAN relaxation in our DFT code (170 atoms): 1,117 s on 16 vCPUs (AMD EPYC).", "r²SCAN single point in our DFT code (170 atoms): 2,814 s on 16 vCPUs (Intel Xeon)."]}